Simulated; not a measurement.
{"formula": "SnSeS", "space_group": "P6_3mc", "property": "Bader charges", "method": {"name": "r²SCAN+rVV10, with Bader's analysis of the density", "program": "our DFT code", "known_error": "In our tests on over 100 crystals, our DFT code's and VASP's mean charges of an element differed by 0.01 e in the median, and by about 0.3 e at most, in perchlorates, where our DFT code's match a calculation with all the electrons."}, "notes": ["A Bader charge is not an oxidation state: in a salt it's usually smaller, and in an alloy it also counts how the atoms share the space.", "Our own script averages the atoms' charges, and gives any maximum of the density on a bond between two like atoms of a non-metal or metalloid to those atoms.", "The values leave out spin–orbit coupling.", "The remaining notes are on the crystal's structure and ground state.", "With spin–orbit coupling a gap in r²SCAN+rVV10 is usually too narrow, so it needn't be nearer the real one than the gap without."], "caution": "The crystal's structure or ground state is in some doubt; see the notes after the results.", "values": {"mean_charges_e": {"Sn": 1.53, "Se": -0.68, "S": -0.84}, "mean_basin_volumes_Å3": {"Sn": 15.6, "Se": 30.3, "S": 28.0}}, "structure": {"cell": {"a": 3.745, "c": 12.155}, "sites": [["Sn", "2b", "1/3", "2/3", 0], ["Se", "2a", 0, 0, 0.131], ["S", "2b", "1/3", "2/3", 0.3809]], "relaxed_in": "r²SCAN+rVV10", "starting_structure": "a calculated one from the Open Quantum Materials Database"}, "ground_state": {"method": "r²SCAN+rVV10", "program": "our DFT code", "energy_above_hull_meV_per_atom": 13, "magnetic_order": "none"}, "notes_on_the_results": {"notes": ["The remaining notes are on the crystal's structure and ground state.", "The crystal's relaxation began in space group Cmc2_1 with 6 atoms in the primitive cell, and ended within 0.03 Å of the higher symmetry of space group P6_3mc.", "Another structure of this formula, one from OQMD in space group Pmn2_1, lies 8 meV per atom below the crystal.", "At its size, the gap in r²SCAN+rVV10 is typically 20 to 40% too narrow, by our tests, and can be under half the real one."]}, "run_times": {"this_property": ["Our DFT code, r²SCAN+rVV10 single point with Bader charges (6 atoms, 300 k-points): 15 s on 4 vCPUs (AMD EPYC)."]}}